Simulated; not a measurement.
{"material": "amorphous SiO₂/largely crystalline HfO₂ with an oxide layer of Ho", "family": "dipole layers between amorphous silica and largely crystalline hafnia", "design": {"dopant": "Ho", "codopant": null, "share": 50}, "added_cations_1e14_per_cm2": {"Ho": 7.26}, "method": "Learned potentials made this structure. NEP89 quenched the two films, and PET-MAD relaxed them, and then, with every mass set to 25 u, melted the middle of the stack at 5000 K, held it at 3200 K for 4.5 ps, cooled it to 1400 K in 9 ps and then to 100 K, and relaxed it. r²SCAN in our DFT code at 500 eV (PAW, Γ point, dipole correction) then relaxed it for up to 12 steps, towards 0.12 eV/Å. Atoms tagged 0 stayed where the potentials put them, and those tagged 2 moved as one body. The undoped stacks' and crystalline oxides' values were calculated beforehand in our DFT code, with the same PAW files. A threshold shift is the vacuum step of a blank, which is the same stack with a layer of HfO₂, less this stack's. The learned potential is poor for open 4f shells, so it melted Y in place of Ho, and only the DFT relaxation tells the two apart. There Ho is trivalent, with its 4f electrons held in the core, so their levels are left out of the gap.", "check_against_measurements": "This method missed its check: for six elements, differences between mean shifts were 0.32 V off, where 0.25 was allowed and predicting no change gives 0.44. That supports a large change's direction, and not its size. The other quantities are unchecked. No measured shift was compared for Ho.", "limits": "There is no silicon channel, gate metal or fixed charge, and the layer was put at the interface by hand. The potentials have no explicit long-range electrostatics. PET-MAD's energies favour large dipoles more than r²SCAN's do, so it probably exaggerates differences between layers. The slab's free faces can set its gap. The melt's height is fixed by an assumed volume for each oxide, which the added thickness mostly repeats.", "note": "This is one small glass. Its step scatters from glass to glass by 0.6 to 1.2 V, depending on the layer, so only the mean of many is a prediction. A state's shares are as our DFT code divides it among the atoms, and another division would give other shares.", "caution": "Some of these results are doubtful; see the notes after them.", "zero_of_the_shifts": "The blank only adds HfO₂ to HfO₂, which should shift nothing, yet its vacuum step lies 0.26 ± 0.05 V from that of the stack with no layer, for an unknown cause. So the zero of these shifts is unsure by about that much, and those from the blank were mostly more negative than the measured ones.", "threshold_shift_of_all_cells_V": {"mean": -0.288, "standard_error": 0.065, "cells": 128, "mean_from_the_stack_with_no_layer": -0.023}, "r2SCAN": {"vacuum_step_hafnia_less_silica_eV": -0.976, "slab_gap_eV": 4.014, "highest_filled_state_shares": {"O": 0.94, "Si": 0.0, "Hf": 0.01, "Ho": 0.05}, "lowest_empty_state_shares": {"O": 0.6, "Si": 0.07, "Hf": 0.02, "Ho": 0.31}, "threshold_shift_V": 0.229, "largest_force_left_eV_per_angstrom": 0.082, "dopants": {"Ho": {"effective_coordination_number": 5.01, "oxygen_bond_angstrom": 2.236, "share_of_its_oxygens_on_Si": 0.46, "share_of_its_oxygens_on_Hf": 0.5}}, "Si_O_Si_bridges": 42, "oxygens_on_one_Si": 12, "O_O_bonds": 0}, "structure_from_the_learned_potentials": {"cell_angstrom": [10.5, 10.5, 29.0], "elements": "O Si Si O Si Si O O O O O O O O Si Si O Si O O Si O Si O O O O O O O O O Si Si Si Si O Si O O O O O O O O O Si Si Si O O Si O Si Si Si O O Si O Si O O O O O O O O Si O O O O Hf O Hf Hf O O Hf O O Hf O O O O O O O O O Hf O O O O Hf Hf O Hf Hf Hf O O Hf O Hf O O Hf Hf Hf O Hf O Hf Hf O Hf O O O O O O O O O O O O Hf O O Hf O O Hf Hf O O Ho O Ho Ho O Ho O O Ho O O O O O Ho Ho O Ho O O", "tags": "00111101010010011110101010000111100000111001111110000100010111100000100121211221211121122222111212121221122221222221121211111112212111122221121211111111111111111111", "positions_angstrom": [[3.792, 8.636, 7.887], [7.759, 6.128, 6.154], [9.734, 1.256, 9.75], [5.938, 9.378, 12.377], [0.123, 8.754, 9.235], [1.888, 8.49, 11.855], [2.529, 9.743, 5.958], [4.05, 5.211, 10.09], [0.84, 8.974, 7.761], [9.713, 7.357, 9.283], [9.82, 1.981, 8.289], [0.315, 0.647, 6.269], [1.329, 8.658, 10.316], [5.934, 2.507, 5.863], [5.158, 8.145, 8.628], [5.742, 0.521, 12.286], [1.824, 1.959, 12.927], [3.115, 1.507, 9.213], [1.906, 9.953, 12.584], [5.305, 6.587, 8.246], [10.156, 6.484, 15.482], [7.894, 6.068, 7.765], [2.99, 4.106, 10.785], [7.062, 10.428, 5.818], [6.439, 3.239, 9.682], [6.581, 5.103, 5.706], [7.075, 1.338, 8.016], [5.059, 8.904, 5.58], [7.426, 7.683, 5.745], [5.268, 8.397, 10.173], [3.472, 8.03, 11.946], [6.04, 0.916, 10.733], [7.786, 3.574, 10.524], [0.003, 4.905, 6.293], [1.467, 10.311, 7.042], [2.9, 5.617, 6.087], [6.392, 8.9, 7.886], [5.436, 4.038, 6.171], [3.913, 3.5, 11.959], [1.664, 4.794, 11.324], [8.518, 2.102, 10.459], [0.161, 3.307, 6.14], [8.515, 2.015, 5.967], [7.312, 3.911, 12.027], [0.942, 7.492, 12.608], [0.322, 1.481, 10.953], [2.742, 3.045, 9.541], [0.211, 1.954, 12.533], [6.067, 1.698, 9.267], [7.073, 1.446, 6.397], [10.377, 5.223, 7.892], [4.625, 1.343, 8.595], [3.629, 8.592, 6.251], [8.696, 4.862, 9.972], [6.535, 8.962, 6.246], [9.963, 1.967, 6.669], [4.356, 5.309, 8.511], [4.235, 0.779, 12.863], [9.2, 5.596, 5.572], [2.749, 0.787, 12.222], [3.016, 0.731, 10.626], [5.058, 8.122, 11.736], [9.704, 10.119, 9.526], [1.372, 5.433, 5.619], [4.016, 4.548, 5.5], [2.956, 5.472, 7.712], [5.168, 4.098, 7.786], [2.117, 0.875, 8.116], [8.219, 9.472, 15.492], [3.246, 7.139, 5.679], [9.157, 5.873, 8.744], [6.689, 1.086, 13.461], [4.38, 7.287, 23.5], [6.718, 4.383, 14.609], [0.882, 10.101, 23.455], [6.168, 10.358, 19.398], [4.452, 0.98, 19.688], [0.882, 3.481, 21.965], [4.382, 8.733, 21.978], [9.691, 1.12, 17.803], [6.134, 4.896, 21.484], [2.559, 5.182, 19.296], [7.884, 6.241, 19.26], [9.234, 6.264, 16.819], [4.381, 3.48, 21.968], [8.045, 1.822, 15.926], [0.62, 5.236, 14.918], [6.133, 10.146, 21.494], [0.881, 4.846, 23.44], [7.879, 10.1, 23.455], [7.884, 4.848, 23.44], [2.632, 4.895, 21.484], [7.834, 3.731, 19.83], [7.88, 9.008, 19.783], [2.65, 10.421, 19.418], [7.879, 2.043, 23.496], [9.807, 1.056, 13.555], [7.879, 7.287, 23.499], [2.744, 9.1, 17.833], [6.13, 6.143, 23.07], [5.452, 4.73, 16.029], [4.379, 2.041, 23.498], [0.882, 8.734, 21.981], [0.865, 2.425, 18.114], [7.939, 2.381, 17.991], [2.632, 2.366, 21.683], [9.632, 7.62, 21.689], [7.881, 8.734, 21.979], [9.63, 10.146, 21.499], [6.168, 5.145, 19.35], [6.13, 7.62, 21.687], [2.63, 10.147, 21.496], [9.63, 6.141, 23.07], [9.63, 0.899, 23.079], [2.631, 6.142, 23.07], [0.958, 8.975, 19.813], [9.553, 5.042, 19.34], [0.881, 2.043, 23.495], [9.662, 10.282, 19.404], [6.13, 0.895, 23.077], [9.593, 3.658, 17.911], [1.086, 7.877, 17.895], [4.361, 3.012, 16.187], [2.692, 1.366, 17.943], [0.9, 3.796, 19.826], [4.324, 3.771, 19.701], [7.886, 1.021, 19.497], [9.63, 2.368, 21.685], [4.385, 10.099, 23.452], [6.004, 9.1, 17.773], [4.382, 4.846, 23.441], [5.789, 6.324, 17.415], [4.436, 6.289, 19.627], [0.876, 1.001, 19.633], [4.384, 7.743, 18.196], [9.632, 4.895, 21.483], [6.129, 2.367, 21.684], [7.88, 3.482, 21.966], [2.632, 7.621, 21.688], [0.9, 2.19, 16.055], [4.385, 2.413, 18.164], [2.631, 0.897, 23.078], [6.27, 3.786, 17.802], [0.881, 7.287, 23.499], [7.369, 8.084, 13.9], [2.388, 3.934, 17.708], [5.336, 4.812, 12.806], [9.885, 0.424, 15.705], [4.405, 8.958, 19.849], [8.093, 2.75, 13.866], [10.006, 3.398, 12.756], [9.803, 8.999, 17.836], [2.283, 3.775, 15.436], [5.893, 6.896, 12.365], [2.764, 6.576, 17.757], [9.154, 6.722, 14.179], [4.067, 5.138, 14.684], [0.683, 6.274, 19.142], [0.183, 5.548, 12.666], [7.902, 7.824, 17.682], [6.053, 1.218, 17.718], [6.324, 10.488, 15.773], [0.664, 7.701, 15.927], [5.796, 8.531, 15.095]]}, "structure_after_r2SCAN": {"cell_angstrom": [10.5, 10.5, 29.0], "elements": "O Si Si O Si Si O O O O O O O O Si Si O Si O O Si O Si O O O O O O O O O Si Si Si Si O Si O O O O O O O O O Si Si Si O O Si O Si Si Si O O Si O Si O O O O O O O O Si O O O O Hf O Hf Hf O O Hf O O Hf O O O O O O O O O Hf O O O O Hf Hf O Hf Hf Hf O O Hf O Hf O O Hf Hf Hf O Hf O Hf Hf O Hf O O O O O O O O O O O O Hf O O Hf O O Hf Hf O O Ho O Ho Ho O Ho O O Ho O O O O O Ho Ho O Ho O O", "tags": "00111101010010011110101010000111100000111001111110000100010111100000100121211221211121122222111212121221122221222221121211111112212111122221121211111111111111111111", "positions_angstrom": [[3.792, 8.636, 7.887], [7.759, 6.128, 6.154], [9.775, 1.214, 9.721], [5.966, 9.246, 12.361], [0.147, 8.727, 9.233], [1.888, 8.391, 11.822], [2.529, 9.743, 5.958], [4.085, 5.156, 10.092], [0.84, 8.974, 7.761], [9.712, 7.346, 9.295], [9.82, 1.981, 8.289], [0.315, 0.647, 6.269], [1.385, 8.621, 10.269], [5.934, 2.507, 5.863], [5.158, 8.145, 8.628], [5.787, 0.382, 12.214], [1.906, 1.878, 12.858], [3.122, 1.474, 9.206], [1.936, 9.857, 12.551], [5.305, 6.587, 8.246], [10.475, 6.255, 15.348], [7.894, 6.068, 7.765], [3.066, 4.0, 10.76], [7.062, 10.428, 5.818], [6.466, 3.19, 9.684], [6.581, 5.103, 5.706], [7.075, 1.338, 8.016], [5.059, 8.904, 5.58], [7.426, 7.683, 5.745], [5.191, 8.411, 10.167], [3.466, 7.899, 11.966], [6.081, 0.805, 10.674], [7.848, 3.51, 10.472], [0.003, 4.905, 6.293], [1.467, 10.311, 7.042], [2.9, 5.617, 6.087], [6.392, 8.9, 7.886], [5.436, 4.038, 6.171], [4.032, 3.3, 11.834], [1.786, 4.688, 11.388], [8.564, 2.034, 10.457], [0.161, 3.307, 6.14], [8.515, 2.015, 5.967], [7.424, 3.862, 11.97], [0.844, 7.41, 12.473], [0.436, 1.467, 10.831], [2.73, 3.009, 9.5], [0.296, 1.86, 12.422], [6.069, 1.656, 9.262], [7.073, 1.446, 6.397], [10.377, 5.223, 7.892], [4.625, 1.343, 8.595], [3.629, 8.592, 6.251], [8.729, 4.814, 9.93], [6.535, 8.962, 6.246], [9.963, 1.967, 6.669], [4.356, 5.309, 8.511], [4.287, 0.627, 12.813], [9.2, 5.596, 5.572], [2.807, 0.668, 12.179], [3.054, 0.649, 10.587], [5.052, 8.016, 11.714], [9.717, 10.08, 9.528], [1.372, 5.433, 5.619], [4.016, 4.548, 5.5], [2.956, 5.472, 7.712], [5.168, 4.098, 7.786], [2.117, 0.875, 8.116], [8.361, 9.253, 15.048], [3.246, 7.139, 5.679], [9.157, 5.873, 8.744], [6.747, 0.976, 13.347], [4.581, 6.978, 23.101], [6.848, 4.247, 14.4], [1.083, 9.793, 23.056], [6.345, 10.078, 19.026], [4.629, 0.694, 19.305], [1.083, 3.173, 21.566], [4.583, 8.424, 21.579], [9.866, 0.879, 17.466], [6.335, 4.588, 21.084], [2.771, 4.882, 18.919], [8.088, 5.954, 18.902], [9.875, 6.063, 16.888], [4.582, 3.172, 21.568], [8.212, 1.538, 15.64], [0.879, 5.029, 14.694], [6.335, 9.838, 21.094], [1.082, 4.538, 23.041], [8.08, 9.792, 23.055], [8.085, 4.539, 23.041], [2.833, 4.587, 21.085], [8.049, 3.451, 19.426], [8.086, 8.7, 19.386], [2.839, 10.129, 19.02], [8.08, 1.734, 23.097], [9.871, 0.892, 13.32], [8.08, 6.979, 23.099], [2.922, 8.791, 17.473], [6.332, 5.834, 22.671], [5.541, 4.498, 15.761], [4.581, 1.732, 23.099], [1.083, 8.426, 21.581], [1.06, 2.146, 17.728], [8.124, 2.116, 17.672], [2.833, 2.058, 21.284], [9.833, 7.312, 21.289], [8.082, 8.426, 21.58], [9.831, 9.838, 21.099], [6.372, 4.862, 18.987], [6.332, 7.311, 21.288], [2.832, 9.839, 21.096], [9.832, 5.833, 22.671], [9.831, 0.591, 22.68], [2.832, 5.834, 22.671], [1.126, 8.693, 19.417], [9.807, 4.799, 18.907], [1.082, 1.735, 23.096], [9.858, 10.023, 19.024], [6.332, 0.587, 22.678], [9.776, 3.394, 17.5], [1.243, 7.553, 17.596], [4.526, 2.711, 15.792], [2.878, 1.06, 17.54], [1.097, 3.489, 19.415], [4.518, 3.47, 19.318], [8.065, 0.727, 19.15], [9.832, 2.059, 21.285], [4.586, 9.79, 23.053], [6.237, 8.817, 17.424], [4.584, 4.538, 23.041], [6.034, 6.06, 17.091], [4.636, 6.004, 19.237], [1.08, 0.715, 19.247], [4.571, 7.462, 17.801], [9.833, 4.587, 21.083], [6.331, 2.059, 21.285], [8.081, 3.174, 21.566], [2.833, 7.313, 21.289], [1.054, 1.893, 15.683], [4.561, 2.116, 17.78], [2.832, 0.589, 22.679], [6.421, 3.495, 17.447], [1.082, 6.979, 23.1], [7.51, 7.74, 13.716], [2.586, 3.642, 17.299], [5.44, 4.678, 12.616], [10.031, 0.143, 15.404], [4.607, 8.664, 19.452], [8.186, 2.574, 13.714], [10.083, 3.285, 12.673], [9.972, 8.782, 17.43], [2.479, 3.418, 15.026], [5.934, 6.758, 12.187], [2.948, 6.281, 17.383], [9.241, 6.396, 14.261], [4.178, 4.925, 14.409], [0.985, 6.001, 18.969], [0.231, 5.4, 12.59], [8.108, 7.558, 17.433], [6.234, 0.925, 17.351], [6.494, 10.204, 15.449], [0.914, 7.556, 15.576], [5.978, 8.15, 14.931]]}, "notes_on_the_results": {"known_limit": "Where our DFT code holds a lanthanide's 4f shell in the core, it uses pslibrary's PAW files with an added f projector. That projector was set by agreement with VASP, so a repeat in VASP isn't wholly independent. "}, "run_times": ["melt and quench of 2 cells with the learned potential PET-MAD, 64 runs (164 atoms): 2,412 to 5,199 s each on 4 vCPUs (AMD EPYC, Intel Xeon).", "r²SCAN relaxation in our DFT code, 128 runs (164 atoms): 117 to 1,041 s each on 16 vCPUs (AMD EPYC, Intel Xeon).", "HSE06 single point in our DFT code, 4 runs (164 atoms): 493 to 879 s each on 16 vCPUs (AMD EPYC, Intel Xeon)."]}